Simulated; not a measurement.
{"formula": "TlGaI4", "space_group": "P2_1/c", "property": "electric field gradients and quadrupole couplings", "method": {"name": "r²SCAN+rVV10", "program": "dft", "known_error": "In our tests on 74 crystals, 83 quadrupole couplings of various elements lay typically 10% from the measured ones, and within 25% four times in five, though small ones can be far off."}, "notes": ["The gradients are for atoms at rest. Vzz is the tensor's principal value of largest size. A coupling is the size of eQVzz/h, for the isotope's tabulated quadrupole moment Q (Stone, IAEA, INDC(NDS)-0833, 2021). A site's number counts its element's sites in the structure's order.", "Spin–orbit coupling is left out, which can move the gradients at and beside Tl and I. In our tests it moved some heavy elements' by next to nothing, and Bi's in Bi₂Se₃ by over half.", "We haven't compared a gradient at Tl with measurement, so the known error doesn't cover it.", "The remaining notes are on the crystal's structure and ground state.", "Without spin–orbit coupling, the gap in r²SCAN+rVV10 of a halide of Tl or Pb is typically about 10% too narrow.", "With spin–orbit coupling a gap in r²SCAN+rVV10 is usually too narrow, so it needn't be nearer the real one than the gap without."], "caution": "The crystal's structure or ground state is in some doubt; see the notes after the results.", "values": {"sites": {"Tl": {"Vzz_1e21_V_per_m2": -3.14, "asymmetry": 0.74}, "Ga": {"Vzz_1e21_V_per_m2": -0.74, "asymmetry": 0.75, "isotope": "69Ga", "quadrupole_coupling_size_MHz": 3.05, "highest_NQR_line_MHz": 1.66}, "I1": {"Vzz_1e21_V_per_m2": 51.8, "asymmetry": 0.09, "Vzz_axis": "towards a neighbouring Ga", "isotope": "127I", "quadrupole_coupling_size_MHz": 861, "highest_NQR_line_MHz": 258}, "I2": {"Vzz_1e21_V_per_m2": 53.7, "asymmetry": 0.32, "Vzz_axis": "towards a neighbouring Ga", "isotope": "127I", "quadrupole_coupling_size_MHz": 894, "highest_NQR_line_MHz": 263}, "I3": {"Vzz_1e21_V_per_m2": 57.6, "asymmetry": 0.27, "Vzz_axis": "towards a neighbouring Ga", "isotope": "127I", "quadrupole_coupling_size_MHz": 957, "highest_NQR_line_MHz": 283}, "I4": {"Vzz_1e21_V_per_m2": 53.9, "asymmetry": 0.26, "Vzz_axis": "towards a neighbouring Ga", "isotope": "127I", "quadrupole_coupling_size_MHz": 897, "highest_NQR_line_MHz": 266}}}, "structure": {"cell": {"a": 7.943, "b": 7.779, "c": 15.937, "beta": 96.55}, "sites": [["Tl", "4e", 0.2416, 0.009, 0.1402], ["Ga", "4e", 0.2575, 0.14, 0.8608], ["I", "4e", 0.0786, 0.2311, 0.4696], ["I", "4e", 0.073, 0.1023, 0.7189], ["I", "4e", 0.3621, 0.657, 0.4131], ["I", "4e", 0.4953, 0.1462, 0.3389]], "relaxed_in": "r²SCAN+rVV10", "starting_structure": "a calculated one from the Materials Project"}, "ground_state": {"method": "r²SCAN+rVV10", "program": "dft", "energy_above_hull_meV_per_atom": 0, "magnetic_order": "none"}, "notes_on_the_results": {"notes": ["By Löwdin's projections, I2's p orbital along the axis of Vzz holds 1.48 electrons, and the two across it 1.85 each on average; I3's p orbital along the axis of Vzz holds 1.47 electrons, and the two across it 1.86 each on average; I4's p orbital along the axis of Vzz holds 1.47 electrons, and the two across it 1.84 each on average. These counts move charge from anions to cations, so they compare only between sites with like neighbours, and to about 0.03 electron. In our tests such counts followed large changes of a gradient, but not always those of about 10%.", "The remaining notes are on the crystal's structure and ground state.", "Learned potentials relaxed some other structures of this formula and put them higher, and DFT didn't calculate them, so one may still be lower.", "The ground state's band edges weren't searched for again with spin–orbit coupling, so its gap with that may be too wide."]}, "run_times": {"this_property": ["r²SCAN+rVV10 single point with electric field gradients (24 atoms, 40 k-points): 28 s on 16 vCPUs (AMD EPYC).", "r²SCAN+rVV10 single point (24 atoms, 40 k-points): 43 s on 16 vCPUs (AMD EPYC).", "Together these used 19 vCPU-minutes."]}}